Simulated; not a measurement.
{"formula": "Cs2HfCl8", "space_group": "C2/m", "property": "electric field gradients and quadrupole couplings", "method": {"name": "r²SCAN+rVV10", "program": "dft", "known_error": "In our tests on 74 crystals, 83 quadrupole couplings of various elements lay typically 10% from the measured ones, and within 25% four times in five, though small ones can be far off."}, "notes": ["The gradients are for atoms at rest. Vzz is the tensor's principal value of largest size. A coupling is the size of eQVzz/h, for the isotope's tabulated quadrupole moment Q (Stone, IAEA, INDC(NDS)-0833, 2021). A site's number counts its element's sites in the structure's order.", "Spin–orbit coupling is left out, which can move the gradients at and beside Hf. In our tests it moved some heavy elements' by next to nothing, and Bi's in Bi₂Se₃ by over half.", "The remaining notes are on the crystal's structure and ground state.", "The gap of a halide in r²SCAN+rVV10 is typically 25 to 35% too narrow, by our tests."], "caution": "Some of these results are doubtful; see the notes after them.", "structure": {"cell": {"a": 16.596, "b": 7.09, "c": 8.621, "beta": 135.08}, "sites": [["Cs", "4i", 0.2645, 0, 0.7895], ["Hf", "2a", 0, 0, 0], ["Cl", "4i", 0.1655, 0, 0.0446], ["Cl", "4i", 0.4135, 0, 0.3768], ["Cl", "8j", 0.0868, 0.243, 0.2792]], "relaxed_in": "r²SCAN+rVV10", "starting_structure": "a guess, made by putting other elements into a known structure and scaling its cell"}, "values": {"sites": {"Cs": {"Vzz_1e21_V_per_m2": 2.68, "asymmetry": 0.96, "isotope": "133Cs", "quadrupole_coupling_size_MHz": 0.222, "highest_NQR_line_MHz": 0.043}, "Hf": {"Vzz_1e21_V_per_m2": 14.2, "asymmetry": 0.04, "isotope": "177Hf", "quadrupole_coupling_size_MHz": 1157, "highest_NQR_line_MHz": 248}, "Cl1": {"Vzz_1e21_V_per_m2": 8.15, "asymmetry": 0.01, "Vzz_axis": "towards a neighbouring Hf", "isotope": "35Cl", "quadrupole_coupling_size_MHz": 16.1, "highest_NQR_line_MHz": 8.05}, "Cl2": {"Vzz_1e21_V_per_m2": 53.2, "asymmetry": 0.03, "Vzz_axis": "towards a neighbouring Cl", "isotope": "35Cl", "quadrupole_coupling_size_MHz": 105, "highest_NQR_line_MHz": 52.5}, "Cl3": {"Vzz_1e21_V_per_m2": 5.2, "asymmetry": 0.12, "Vzz_axis": "towards a neighbouring Hf", "isotope": "35Cl", "quadrupole_coupling_size_MHz": 10.3, "highest_NQR_line_MHz": 5.14}}}, "ground_state": {"method": "r²SCAN+rVV10", "program": "dft", "energy_above_hull_meV_per_atom": 52, "magnetic_order": "none"}, "notes_on_the_results": {"notes": ["By Löwdin's projections, Cl1's p orbital along the axis of Vzz holds 1.72 electrons, and the two across it 1.85 each on average; Cl2's p orbital along the axis of Vzz holds 1.09 electrons, and the two across it 1.96 each on average; Cl3's p orbital along the axis of Vzz holds 1.75 electrons, and the two across it 1.83 each on average. These counts move charge from anions to cations, so they compare only between sites with like neighbours, and to about 0.03 electron. In our tests such counts followed large changes of a gradient, but not always those of about 10%.", "Where the asymmetry is near 1, Vzz's sign and axis say little.", "The remaining notes are on the crystal's structure and ground state.", "The crystal's relaxation moved far from the starting structure."]}, "run_times": {"this_property": ["r²SCAN+rVV10 single point with electric field gradients (11 atoms, 120 k-points): 16 s on 16 vCPUs (Intel Xeon).", "r²SCAN+rVV10 single point (11 atoms, 120 k-points): 15 s on 16 vCPUs (Intel Xeon).", "Together these used 8.3 vCPU-minutes."]}}